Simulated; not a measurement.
{"formula": "La2BC2", "space_group": "C2/m", "property": "orbital make-up of the electronic states", "method": {"name": "r²SCAN, with Löwdin's projections of the states", "program": "our DFT code", "known_error": "In our tests on 61 crystals, our DFT code and VASP agreed within 0.05 eV on a centre and 1 point on a share nine times in ten, but another choice of orbitals often changes a share by 10 to 60% of itself, and typically moves a centre by 0.1 eV, or by 0.3 for an early metal's d and 0.7 for a metal's p."}, "notes": ["Our DFT code projects the states on free atoms' orbitals, made orthogonal by Löwdin's method, and our own script averages over energy, so counts and shares are approximate.", "A shell's centre is the mean energy of the middle 80% of its filled states, over all its element's atoms, and its marks are the means around their 10% and 90% points. Its count includes its share of the bonds, so a formally empty shell has one too.", "Energies are from the Fermi level, and states are counted down to −12 eV, or −17 for La 5d, B 2p and C 2p. A shell may have gaps between its marks, so its centre is a mean and needn't be a level. Weight in a distant band can pull a mark far out, and the centre too.", "Densities of states are of both spins, and are converged to about 5%, except beside narrow peaks and in dips. Those at the Fermi level are averaged over about 0.1 eV, so beside a steep edge they take in its tail.", "The rest of the states lies in shells that aren't named, such as most elements' outer s, or in no orbital, as between the atoms. Most metals' empty p shells aren't projected on, so their neighbours' counts and shares take in part of that weight.", "The d shell of La is wide enough to take in part of the neighbours' states, so its weight in the filled states and at the Fermi level can be too high.", "The f shell of La is empty in the free atom, so its count is mixed in from other states, and its weight in the filled states and at the Fermi level depends much on the projection."], "structure": {"cell": {"a": 5.612, "b": 5.564, "c": 5.936, "beta": 110.67}, "sites": [["La", "4i", 0.3318, 0, 0.7146], ["B", "2a", 0, 0, 0], ["C", "4i", 0.1475, 0, 0.2612]], "relaxed_in": "r²SCAN", "starting_structure": "a calculated one from the Open Quantum Materials Database"}, "values": {"filled_shells": {"La 5d": {"electrons_per_atom": 1.9, "centre_eV": -2.86, "lower_mark_eV": null, "upper_mark_eV": -0.4}, "La 4f": {"electrons_per_atom": 0.2, "centre_eV": -2.15, "lower_mark_eV": -5.0, "upper_mark_eV": -0.3}, "B 2p": {"electrons_per_atom": 2.3, "centre_eV": null, "lower_mark_eV": null, "upper_mark_eV": -3.0}, "C 2p": {"electrons_per_atom": 3.3, "centre_eV": -3.05, "lower_mark_eV": -6.2, "upper_mark_eV": -1.2}}, "states_at_the_fermi_level_per_eV_per_atom": 0.27, "mean_states_per_eV_per_atom_in_ranges_from_the_fermi_level": {"−1.5 to 0 eV": 0.34, "−0.3 to 0 eV": 0.29, "0 to 0.3 eV": 0.29, "0 to 1.5 eV": 0.44}, "shares_at_the_fermi_level_percent": {"La 5d": 65, "C 2p": 13, "La 4f": 11, "B 2p": 8, "the rest": 3}, "states_at_the_fermi_level_per_eV_per_atom_of_its_element": {"La 5d": 0.44, "La 4f": 0.075, "B 2p": 0.11, "C 2p": 0.09}}, "ground_state": {"method": "r²SCAN", "program": "our DFT code", "energy_above_hull_meV_per_atom": 0, "magnetic_order": "none"}, "notes_on_the_results": {"notes": ["Part of B 2p lies far down, among the s bands, which pull its lower mark down to −11.1 eV, and can pull its centre too, which comes out at −5.59 eV, so neither is given as a value.", "Part of La 5d lies far down, among the s bands, which pull its lower mark down to −8.8 eV, so that isn't given as a value.", "Within 1.5 eV of the Fermi level the density of states, per eV and atom and averaged over about 0.1 eV, is highest (0.61) at +1.25 eV. Within 1.5 eV of the Fermi level it is lowest (0.21) at −0.60 eV."]}, "run_times": {"this_property": ["Our DFT code, r²SCAN single point with density of states (5 atoms, 567 k-points, 3,468-point k-mesh for the density of states): 14 s on 16 vCPUs (AMD EPYC)."]}}